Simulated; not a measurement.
{"formula": "Mn3Co", "space_group": "P4/mmm", "property": "magnetic ground state among collinear orders", "method": {"name": "r²SCAN", "program": "dft", "known_error": "On metals of V to Ni other than oxides and halides in our tests, it told rightly whether a magnet has a net moment or is an antiferromagnet in 82 of 96, made strong magnets' net moments 14% too large on average, and gave moments to 13 of 22 that have no magnetic order. Its competing phases and elements may have used any of our builds. Put on one zero, their energies agreed within 0.13 meV per atom in nine of ten, but about one magnetic run in fifty ended in another state."}, "notes": ["The moments are spins alone, and a site's is that within a sphere whose radius is about 0.4 of its atom's shortest bond.", "A label such as Mn2 counts that element's sites, in the structure's order.", "The polarisation is averaged over about 0.1 eV.", "Moments that are too large can reverse the polarisation's sign, as they do in iron.", "r²SCAN puts the magnetic metals Cr, Fe and Co too low in energy beside many of their compounds, so one that has been made can seem unstable, most of all where that element is among its competing phases.", "In our tests r²SCAN made most magnetic metals' net moments too large, a few by over half. A weak moment can be several times too large, and even a large one may not be real.", "r²SCAN's large moments on Mn made several metals' volumes over 5% too large in our tests."], "caution": "Some of these results are doubtful; see the notes after them.", "values": {"magnetic_order": "ferrimagnetic", "kind_of_order_is_decided_in_this_method": true, "net_moment_μB_per_formula_unit": 4.71, "magnetisation_T": 1.06, "site_moments_μB": {"Mn2": 3.44, "Mn1": -3.57, "Co": 1.56}, "spin_polarisation_at_fermi_level_percent": 6, "list_of_orders": [{"order": "the ground state's order (spins opposed in all of the Mn1–Mn2 pairs at 2.57 Å, none of the Mn2–Mn2 pairs at 2.86 Å and all of the Co–Mn1 pairs at 2.86 Å)", "energy_meV_per_magnetic_atom": -238}, {"order": "spins opposed in 3/4 of the Mn1–Mn2 pairs at 2.57 Å, half of the Mn2–Mn2 pairs at 2.86 Å and half of the Co–Mn1 pairs at 2.86 Å", "energy_meV_per_magnetic_atom": -144}, {"order": "spins opposed in half of the Mn1–Mn2 pairs at 2.57 Å, none of the Mn2–Mn2 pairs at 2.86 Å and none of the Co–Mn1 pairs at 2.86 Å", "energy_meV_per_magnetic_atom": -69}, {"order": "parallel spins", "energy_meV_per_magnetic_atom": 0}]}, "structure": {"cell": {"a": 4.049, "c": 3.153}, "sites": [["Mn", "1a", 0, 0, 0], ["Mn", "2e", 0, 0.5, 0.5], ["Co", "1c", 0.5, 0.5, 0]], "relaxed_in": "r²SCAN", "starting_structure": "a calculated one from the Open Quantum Materials Database"}, "ground_state": {"method": "r²SCAN", "program": "dft", "energy_above_hull_meV_per_atom": 73}, "notes_on_the_results": {"notes": ["By their coarse meshes of k-points, the list's energies can be several meV off.", "The crystal's relaxation moved far from the starting structure.", "The crystal's relaxation began in space group Pm-3m with 4 atoms in the primitive cell, and didn't keep that symmetry.", "Another structure of this formula, one from the Materials Project in space group Cmcm, lies 9 meV per atom below the crystal.", "Spins are opposed in all of the Mn1–Mn2 pairs at 2.57 Å and in all of the Co–Mn1 pairs at 2.86 Å.", "This is the lowest state found from 30 collinear starts. The list's distances and energies, per Mn or Co atom, are from rougher runs with fewer k-points, on one structure close to the final one. With the two compared states relaxed and with the full k-points, this state lies 226 meV per Mn or Co atom below parallel spins. The list leaves out further states, from −38 up."]}}